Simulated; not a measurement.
{"formula": "KAl3Ge2O9", "space_group": "P6_3/mmc", "property": "refractive index and optical absorption", "method": {"name": "r²SCAN by independent particles, moved to HSE06's gap, without excitons, local fields, phonons or spin–orbit coupling", "program": "dft", "known_error": "In our tests on 54 crystals with direct gaps over 1.2 eV, it missed the refractive index measured below the gap by 3% on average, while Abbe numbers were about a quarter too high, and absorption near the edge was often only half the measured."}, "notes": ["The remaining notes are on the crystal's structure and ground state.", "The gap in r²SCAN is typically 20 to 30% too narrow, by our tests."], "structure": {"cell": {"a": 5.635, "c": 13.649}, "sites": [["K", "2c", "1/3", "2/3", 0.25], ["Al", "6g", 0.5, 0, 0], ["Ge", "4e", 0, 0, 0.1221], ["O", "2b", 0, 0, 0.25], ["O", "4f", "1/3", "2/3", 0.5609], ["O", "12k", 0.1699, 0.3398, 0.0812]], "relaxed_in": "r²SCAN", "starting_structure": "a guess, made by putting other elements into another crystal's structure, and relaxing or resizing it with learned potentials"}, "values": {"refractive_index_at_long_wavelengths": 1.64, "electronic_permittivity": 2.68, "refractive_index_at_589_nm": 1.65, "birefringence_at_long_wavelengths": 0.002, "birefringence_at_589_nm": 0.004, "abbe_number": 59, "onset_of_direct_absorption_at_1_per_μm_eV": 6.08, "onset_above_band_gap_eV": 0.29, "onset_of_direct_absorption_at_10_per_μm_eV": 6.42, "direct_absorption_at_589_nm_per_μm": 0, "efficiency_of_an_ideal_solar_cell_0.5_μm_thick_by_direct_absorption_percent": 0.0}, "ground_state": {"method": "r²SCAN", "program": "dft", "energy_above_hull_meV_per_atom": 0, "magnetic_order": "none"}, "notes_on_the_results": {"notes": ["Every transition is moved up by 1.14 eV, which makes the least direct gap 6.08 eV, as in HSE06. The band gap in HSE06 is 5.79 eV, and without phonons nothing is absorbed between the two.", "The transition across r²SCAN's least direct gap, at Γ, is allowed: its Kane energy 2|p|²/m is 2.82 eV, as a mean over polarisations (0.00 across c and 8.4 along c). That is summed over the 3 transitions within about 0.03 eV of the lowest. Another strong transition lies only 0.05 eV higher, and isn't counted.", "The polarisations' onsets lie close together: their spread, from where one reaches 1 per μm to where all do, is 0.05 eV.", "Up to 13 eV, the mean ε₂, smoothed by 0.1 eV, has 5 peaks, of which the lowest in energy and the most prominent are 2.0 at 7.3 eV, 1.4 at 8.8 eV, 2.7 at 11.8 eV and 2.7 at 12.5 eV.", "The onsets share the error of HSE06's gap. In our tests on crystals other than halides to which it gave 4 to 6 eV, HSE06 missed 14 measured band gaps by 0.4 eV on average, nearly always too narrow, and 28 edges of absorption by as much, either way."]}, "run_times": {"this_property": ["HSE06 single point with band energies (30 atoms, 32 k-points, bands at 2 k-points): 46 s on 16 vCPUs (Intel Xeon).", "r²SCAN single point with independent-particle optics (30 atoms, 50 k-points, 184 bands, k·p interpolation between the k-points): 2.3 min on 4 vCPUs (Intel Xeon).", "r²SCAN single point with independent-particle optics (30 atoms, 50 k-points, 1 k-point for the optics, 54 empty bands): 49 s on 4 vCPUs (Intel Xeon).", "Together these used 25 vCPU-minutes."]}}